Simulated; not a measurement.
{"formula": "CaLaPd4Al2", "space_group": "P-6m2", "property": "Bader charges", "method": {"name": "r²SCAN, with Bader's analysis of the density", "program": "our DFT code", "known_error": "In our tests on over 100 crystals, our DFT code's and VASP's mean charges of an element differed by 0.01 e in the median, and by about 0.3 e at most, in perchlorates, where our DFT code's match a calculation with all the electrons."}, "notes": ["A Bader charge is not an oxidation state: in a salt it's usually smaller, and in an alloy it also counts how the atoms share the space.", "Our own script averages the atoms' charges, and gives any maximum of the density on a bond between two like atoms of a non-metal or metalloid to those atoms.", "Electrons between the atoms, as in an electride, count as an atom's unless the density has a maximum there."], "structure": {"cell": {"a": 4.363, "c": 9.785}, "sites": [["Ca", "1a", 0, 0, 0], ["La", "1d", "1/3", "2/3", 0.5], ["Pd", "2g", 0, 0, 0.3103], ["Pd", "2h", "1/3", "2/3", 0.1816], ["Al", "2i", "2/3", "1/3", 0.2422]], "relaxed_in": "r²SCAN", "starting_structure": "a calculated one from the Open Quantum Materials Database"}, "values": {"mean_charges_e": {"Ca": 1.4, "La": 1.55, "Pd": -1.46, "Al": 1.44}, "mean_basin_volumes_Å3": {"Ca": 13.8, "La": 22.3, "Pd": 25.8, "Al": 11.1}}, "ground_state": {"method": "r²SCAN", "program": "our DFT code", "energy_above_hull_meV_per_atom": 30, "magnetic_order": "none"}, "run_times": {"this_property": ["Our DFT code, r²SCAN single point with Bader charges (8 atoms, 605 k-points): 25 s on 4 vCPUs (AMD EPYC)."]}}